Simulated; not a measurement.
{"formula": "Ni2IrPt", "space_group": "R-3m", "property": "plasma frequency and Fermi velocity", "method": {"name": "r²SCAN", "program": "The DFT code and BoltzTraP2 26.3.1", "known_error": "In our tests on 28 metals, its plasma frequencies missed the measured ones by 13% in the median and were mostly too high, most of all in the magnets Fe and FeSn, at 1.7 and 2.6 times the measured."}, "notes": ["BoltzTraP2 interpolated the bands from 564 irreducible k-points. The sums over the Fermi surface are at 300 K, without spin–orbit coupling. The plasma frequency is Drude's, unscreened. All electrons are taken to have one mean free path λ, which isn't calculated. Correlations that make electrons heavier are left out.", "These are the figures of the magnetic order that is given, and can change much with that order.", "The remaining notes are on the crystal's structure and ground state.", "r²SCAN can give a metal moments that are too large, or that the real one lacks, and can choose the wrong order."], "values": {"plasma_frequency_eV": 5.93, "rms_fermi_velocity_1e5_m_per_s": 4.73, "resistivity_times_mean_free_path_1e-16_ohm_m2": 7.47, "lowest_plasma_frequency_eV": 3.96, "highest_plasma_frequency_eV": 6.7, "resistivity_times_mean_free_path_along_best_axis_1e-16_ohm_m2": 6.07, "resistivity_times_mean_free_path_along_worst_axis_1e-16_ohm_m2": 13.9}, "structure": {"cell": {"a": 2.679, "c": 25.097}, "sites": [["Ni", "6c", 0, 0, 0.2516], ["Ir", "3a", 0, 0, 0], ["Pt", "3b", 0, 0, 0.5]], "relaxed_in": "r²SCAN", "starting_structure": "a calculated one from the Alexandria database"}, "ground_state": {"method": "r²SCAN", "program": "dft", "energy_above_hull_meV_per_atom": 40, "magnetic_order": "antiferromagnetic"}, "notes_on_the_results": {"notes": ["The plasma frequency is 6.70 eV in the ab plane and 3.96 along c, with a root mean square of 5.93. On their own k-mesh, these sums have 0.78 states per eV and atom at the Fermi level.", "The resistivity times λ is 6.07 × 10⁻¹⁶ Ω m² in the ab plane and 13.9 along c, with a harmonic mean of 7.47."]}, "run_times": {"this_property": ["r²SCAN single point with band energies, 6 runs (8 atoms, 2,700 k-points, spin-polarised): from 22 s (bands at 282 k-points) to 87 s (bands at 320 k-points) on 16 vCPUs, summing to 5.4 min.", "BoltzTraP2, band interpolation and Boltzmann transport, 3 runs (8 atoms, 30 bands): from 14 s (80 irreducible k-points) to 17 s (564 irreducible k-points) on 4 vCPUs (Intel Xeon), summing to 47 s.", "Together these used 90 vCPU-minutes."]}}